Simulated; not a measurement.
{"formula": "Cu2GaBS4", "space_group": "I-4", "property": "point defect", "of": {"defect": "Si on B's site"}, "method": {"name": "r²SCAN supercell at one k-point, searched from several starting structures in PBEsol, corrected for its size, and set against HSE06's band edges", "program": "VASP 6.6.1, with our DFT code for the band edges and the permittivity, and pydefect 0.10.1 for the correction", "known_error": "Twenty donors' levels were 0.15 eV from measured ones on average, but the seven deeper than 0.1 eV were 0.4 off and the worst 1.4; formation energies were 0.5 eV off for Schottky and Frenkel pairs, nearly all in halides, and a like calculation of neutral oxygen vacancies was 0.8 eV off."}, "notes": ["Charges from +1 to −3 were calculated, in a supercell of 48 atoms whose images lie 9.5 Å apart. There, at one mean-value k-point, away from Γ, VASP relaxed 19 defect structures with PBEsol, and then, with r²SCAN, the best at each charge that the defect held. A relaxation stops, often at its first step in the second functional, once it is predicted to gain under 4 meV more in the first or 8 meV in the second, and that gain is counted. One that runs out of steps may have up to 50 meV left. The size correction (after Kumagai and Oba) uses a static permittivity of 9.4 to 9.7 by axis.", "Only the nearest neighbours are listed, so longer bonds may be left out.", "The remaining notes are on the crystal's structure and ground state.", "r²SCAN puts Cu's and Ag's filled d levels too high, so such a compound's gap is typically 0.6 to 1.1 eV too narrow, and can close."], "caution": "Some of these results are doubtful; see the notes after them.", "values": {"stable_charges": null, "transition_levels": null, "formation_energy_with_fermi_level_at_valence_band_top_eV": null, "formation_energy_with_fermi_level_in_mid_gap_eV": null}, "structure": {"cell": {"a": 5.138, "c": 9.851}, "sites": [["Cu", "2a", 0, 0, 0], ["Cu", "2c", 0, 0.5, 0.25], ["Ga", "2b", 0, 0, 0.5], ["B", "2d", 0, 0.5, 0.75], ["S", "8g", 0.2185, 0.2778, 0.8627]], "relaxed_in": "r²SCAN", "starting_structure": "a calculated one from the Open Quantum Materials Database"}, "ground_state": {"method": "r²SCAN", "program": "our DFT code", "energy_above_hull_meV_per_atom": 9, "magnetic_order": "none"}, "notes_on_the_results": {"notes": ["The band edges are HSE06's, by our DFT code, 3.1 eV apart. Aligned by the mean electrostatic potential, HSE06's valence-band top lies 0.71 eV below r²SCAN's, and its conduction-band bottom 0.16 eV above r²SCAN's, whose gap is 2.20 eV with the supercell's settings. Unless it is said below, a deep level stays put while those edges move, so its depth changes by that edge's shift.", "The defect's levels aren't settled, since at a charge of −3 the whole cell rearranged. Started from the same rearrangement, the perfect supercell gains nothing that matters in PBEsol, so the rearrangement is the defect's own, and reaches too far for this cell.", "The study goes on without counting those runs of the defect, so none of the numbers below is settled. As the Fermi level rises through the gap, the defect's charge goes from +1 to −1, then −3. (+1/−1) lies 2.37 eV above the valence-band top and 0.71 eV below the conduction-band bottom. It takes more than one electron at once, but there the charge 0 lies 0.08 eV higher with its electron self-trapped (and its self-interaction taken out), so near that a negative U isn't shown. (−1/−3) lies 3.06 eV above the valence-band top and 0.02 eV below the conduction-band bottom. It takes more than one electron at once (negative U), and there the charge −2 lies 0.13 eV higher. A missing state could only deepen the donor level.", "At a charge of +1, it has 4 S at 2.12 Å, where B had 4 S at 1.95 Å. At a charge of −1, it has 4 S at 2.19 to 2.55 Å and 1 Ga at 2.42 Å, where B had 4 S at 1.95 Å, and lies 0.7 Å off the site. At a charge of −3, it has 4 S at 2.29 to 2.56 Å and 2 Ga at 2.44 Å, where B had 4 S at 1.95 Å, and lies 0.8 Å off the site, and 2 S atoms have moved 0.7 Å away from the defect's site.", "Formation energy, not settled: 1.38 eV with the Fermi level in mid-gap (−0.16 eV at the valence-band top and 1.46 eV at the conduction-band bottom), under the conditions of growth that favour the defect most, with chemical potentials, counted from the elements at 0 K, of −1.23 eV for Si and −0.38 eV for B, in equilibrium with solid CuBS₂ from the Materials Project, solid BS from our own calculations and solid Cu₃SiS₄ from Alexandria. Where the energy is below zero, the defect would form until it had moved the Fermi level. These energies put the crystal 9 meV per atom above its competing phases of other formulas, which is within the functional's error, so it is taken as level with them, which narrows the chemical potentials' range or fixes them.", "At a charge of 0 the defect can capture a hole from the valence-band top, which frees 2.46 eV. Its luminescence isn't settled, since its levels aren't, so these numbers are only for information. The atoms then move, by 7.6 amu^½ Å in mass-weighted distance, and give 1.02 eV to phonons, so the emission peaks at 1.44 eV. Of that relaxation, 0.03 eV is the correction for the cell's size, mostly for the ions' polarisation beyond it. The motion and its forces are only those within the cell. By the forces that set off that motion, the phonons' mean energy is 22 meV, and so the Huang–Rhys factor is 45. That makes the band 0.36 eV wide at half its height in the cold, and 0.56 eV at 300 K. The two states' parabolas cross 0.51 eV up, which is the classical barrier to capture without light. Any error in HSE06's gap passes into these energies. This capture is at the level (+1/0), 2.46 eV above the valence-band top and 0.62 eV below the conduction-band bottom. That isn't among the levels above, since the state at a charge of 0 misses being stable by 0.08 eV where it comes nearest. In that state the electron traps itself. 26% of its orbital is on one Ga, with 21% in all on two Cu and 25% in all on three S nearby. The Ga's 4 bonds to S, of 2.26 to 2.31 Å, lengthen by between 0.04 and 0.56 Å. The Ga moves 0.78 Å relative to those neighbours. Of the atoms that hold it, one Cu and one Ga close from 3.44 to 2.59 Å.", "At a charge of −1 and −3 at least one starting structure didn't settle, or rearranged the whole cell, and is left out. That near the conduction-band bottom, and at so high a charge, (−1/−3) may not lie in the gap at all, given the error of the correction for the cell's size.", "These further numbers aren't settled. Another state at a charge of −3 isn't counted, since the whole cell rearranged. If it is counted, then by r²SCAN's own states, at +1, 0, −1, −2 and −3, without the trapped one, (−1/−3) lies 0.16 eV below the conduction-band bottom."]}, "run_times": {"this_property": ["Our DFT code, r²SCAN single point (8 atoms, 75 k-points): 9 s on 4 vCPUs (AMD EPYC).", "Our DFT code, HSE06 single point with band energies (8 atoms, 75 k-points, bands at 5 k-points): 46 s on 16 vCPUs (AMD EPYC).", "Our DFT code, r²SCAN single point with band energies (8 atoms, 128 k-points, bands at 4 k-points): 9 s on 4 vCPUs (AMD EPYC).", "Our DFT code, r²SCAN DFPT Γ-point phonons, permittivity and Born charges with their ground state (8 atoms, 128 k-points, further k-points of its own for the field's response): 21 s on 16 vCPUs (AMD EPYC).", "pydefect, finite-size charge corrections, 29 runs: 2 to 4 s each on 4 vCPUs (AMD EPYC), summing to 74 s.", "Its runs, timed or not, include those on the perfect crystal, and any on an element, but not those behind its hull of competing phases."]}}